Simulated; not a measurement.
{"formula": "TlAuBr2Cl2", "space_group": "C2/c", "property": "spin–orbit splittings at the band edges", "method": {"name": "r²SCAN with spin–orbit coupling", "program": "dft", "known_error": "In our tests on 11 semiconductors with no atom heavier than tellurium, r²SCAN's split-off energies were typically 5% under the measured ones (in Carrier and Wei, arXiv:cond-mat/0403409), while its gaps are usually too narrow, and its spin splittings have had only one test against measurement (Sakano et al., arXiv:1205.3005)."}, "notes": ["The bands, and so the gap, were made self-consistent with spin–orbit coupling, with no atom moved.", "The crystal has an inversion, which with time reversal keeps every level twofold, so no band's spins are split.", "Coordinates of k are in the reciprocal axes of the conventional cell.", "The remaining notes are on the crystal's structure and ground state.", "In our tests on compounds of Rh, Ir, Pd, Pt or Au with oxygen or a halogen, the gap in r²SCAN+rVV10 was typically 30 to 50% narrower than HSE06's, which may itself be too wide."], "structure": {"cell": {"a": 12.261, "b": 5.815, "c": 9.849, "beta": 102.13}, "sites": [["Tl", "4e", 0, 0.2214, 0.25], ["Au", "4c", 0.25, 0.25, 0], ["Br", "8f", 0.2309, 0.0746, 0.6531], ["Cl", "8f", 0.059, 0.2653, 0.931]], "relaxed_in": "r²SCAN+rVV10", "starting_structure": "a calculated one, made by putting other elements into a structure from the Materials Project or the Crystallography Open Database and relaxing it with the learned potential PET-OMat"}, "values": {"r²SCAN_gap_without_the_coupling_eV": 1.65, "r²SCAN_gap_with_the_coupling_eV": 1.57, "valence_top_at": "near k = (0.77, 0.4, −0.62)", "conduction_bottom_at": "zone-boundary point k = (1, 0, 0)", "valence_spin_splitting_meV": 0, "valence_spin_splitting_coefficient_α_eV_Å": 0, "conduction_spin_splitting_meV": 0, "conduction_spin_splitting_coefficient_α_eV_Å": 0}, "ground_state": {"method": "r²SCAN+rVV10", "program": "dft", "energy_above_hull_meV_per_atom": 0, "magnetic_order": "none"}, "notes_on_the_results": {"notes": ["Without the coupling, neither edge is a threefold level that lies clear of the other bands, so no split-off energy is given."]}, "run_times": {"this_property": ["r²SCAN single point, 2 runs (12 atoms): 8 s (30 k-points) and 22 s (120 k-points) on 4 vCPUs.", "r²SCAN single point with band energies (12 atoms, 30 k-points, bands at 74 k-points): 11 s on 16 vCPUs (AMD EPYC).", "r²SCAN single point with band energies (12 atoms, 30 k-points, bands at 36 k-points): 12 s on 4 vCPUs (AMD EPYC).", "r²SCAN+SOC single point with band energies (12 atoms, 30 k-points, with a search for the band edges over many further k-points): 13 s on 16 vCPUs (AMD EPYC).", "Together these used 9.2 vCPU-minutes."]}}